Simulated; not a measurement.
{"formula": "Ti5Sb3N", "space_group": "P6_3/mcm", "property": "Mössbauer parameters", "of": {"nucleus": "121Sb"}, "method": {"name": "r²SCAN", "program": "dft", "known_error": "In our tests its isomer shifts missed 16 measured ones by 0.5 mm/s on average, and its quadrupole couplings missed 83 measured ones of various elements, three of them Sb's, by 10% in the median."}, "notes": ["The parameters are for atoms at rest. Velocities are for the γ ray of 37.13 keV. The coupling is eQVzz, for the ground level's tabulated quadrupole moment Q of −543 mb (Stone, IAEA, INDC(NDS)-0833, 2021).", "The hyperfine field rests on the calculated magnetic order, leaves out its orbital and dipolar parts, and isn't given as a value. At Sb in Pd₂MnSb it was 15% too large (Phys. Rev. C 13, OSTI 7362589).", "The isomer shift is against InSb, from the density at the nucleus by a straight line that is fitted to the measured shifts of 16 sites. In our tests that line put InSb itself at +0.47 mm/s, and not at zero. How well it ranks similar crystals hasn't been tested.", "Spin–orbit coupling is left out, which can move the gradients at and beside Sb. In our tests it moved some heavy elements' by next to nothing, and Bi's in Bi₂Se₃ by over half.", "The gradients are those of the magnetic state, whose order, uneven filling of the orbitals or slight distortion can give a site a gradient or an asymmetry that the structure's symmetry forbids.", "Where the asymmetry is near 1, the signs and Vzz's axis say little."], "caution": "The crystal's structure or ground state is in some doubt; see the notes after the results.", "structure": {"cell": {"a": 7.922, "c": 5.54}, "sites": [["Ti", "4d", "1/3", "2/3", 0], ["Ti", "6g", 0.2076, 0, 0.25], ["Sb", "6g", 0.5962, 0, 0.25], ["N", "2b", 0, 0, 0]], "relaxed_in": "r²SCAN", "starting_structure": "a calculated one from the Alexandria database"}, "values": {"sites": {"Sb": {"isomer_shift_mm_per_s": 1.73, "quadrupole_coupling_mm_per_s": 7.97, "Vzz_1e21_V_per_m2": -18.2, "asymmetry": 0.86, "Vzz_axis": "at right angles to c", "contact_hyperfine_field_T": null}}}, "ground_state": {"method": "r²SCAN", "program": "dft", "energy_above_hull_meV_per_atom": 49, "magnetic_order": "ferromagnetic", "kind_of_order_is_decided_in_this_method": false}, "notes_on_the_results": {"notes": ["At Sb the calculation gives a contact hyperfine field of +1.0 T, counted as positive along the crystal's net spin moment.", "By Löwdin's projections, Sb's valence shell holds 1.53 s and 3.79 p electrons, of which the p orbital along the axis of Vzz holds 1.35 electrons, and the two across it 1.22 each on average. These counts move charge from anions to cations, so they compare only between sites with like neighbours, and to about 0.03 electron. In our tests an imbalance of under 0.2 electron followed the gradient poorly. In a few test crystals an s electron was worth about −19 mm/s of shift, and a p electron +1.", "The remaining notes are on the crystal's structure and ground state.", "The magnetic order is undecided, since the lowest states are too close to rank with confidence. DFT often gives a metal weak moments that the real one lacks, so this one's may not be real."]}, "run_times": {"this_property": ["r²SCAN single point with electric field gradients, 2 runs (18 atoms, spin-polarised): 42 s (441 k-points) and 80 s (768 k-points) on 16 vCPUs (AMD EPYC).", "r²SCAN single point (18 atoms, 441 k-points, spin-polarised): 65 s on 16 vCPUs (AMD EPYC).", "Together these used 50 vCPU-minutes."]}}